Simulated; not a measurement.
{"material": "amorphous SiO₂/largely crystalline HfO₂ with an oxide layer of 75% Dy and 25% Sm", "family": "dipole layers between amorphous silica and largely crystalline hafnia", "design": {"dopant": "Dy", "codopant": "Sm", "share": 25}, "added_cations_1e14_per_cm2": {"Dy": 5.44, "Sm": 1.81}, "method": "Learned potentials made this structure. NEP89 quenched the two films, and PET-MAD relaxed them, and then, with every mass set to 25 u, melted the middle of the stack at 5000 K, held it at 3200 K for 4.5 ps, cooled it to 1400 K in 9 ps and then to 100 K, and relaxed it. r²SCAN in our DFT code at 500 eV (PAW, Γ point, dipole correction) then relaxed it for up to 12 steps, towards 0.12 eV/Å. Atoms tagged 0 stayed where the potentials put them, and those tagged 2 moved as one body. The undoped stacks' and crystalline oxides' values were calculated beforehand in our DFT code, with the same PAW files. A threshold shift is the vacuum step of a blank, which is the same stack with a layer of HfO₂, less this stack's. The learned potential is poor for open 4f shells, so it melted Y in place of Dy, and only the DFT relaxation tells the two apart. There Dy is trivalent, with its 4f electrons held in the core, so their levels are left out of the gap. The learned potential is poor for open 4f shells, so it melted Y in place of Sm, and only the DFT relaxation tells the two apart. There Sm is trivalent, with its 4f electrons held in the core, so their levels are left out of the gap.", "check_against_measurements": "This method missed its check: for six elements, differences between mean shifts were 0.32 V off, where 0.25 was allowed and predicting no change gives 0.44. That supports a large change's direction, and not its size. The other quantities are unchecked. Measured with Dy alone, in other stacks: about −0.25 V from a 1 nm cap, of which an unknown share reached the interface (Van Elshocht et al., Journal of Vacuum Science and Technology B 27, 209, 2009). No measured shift was compared for Sm.", "limits": "There is no silicon channel, gate metal or fixed charge, and the layer was put at the interface by hand. The potentials have no explicit long-range electrostatics. PET-MAD's energies favour large dipoles more than r²SCAN's do, so it probably exaggerates differences between layers. The slab's free faces can set its gap. The melt's height is fixed by an assumed volume for each oxide, which the added thickness mostly repeats.", "note": "This is one small glass. Its step scatters from glass to glass by 0.6 to 1.2 V, depending on the layer, so only the mean of many is a prediction. A state's shares are as our DFT code divides it among the atoms, and another division would give other shares.", "caution": "Some of these results are doubtful; see the notes after them.", "zero_of_the_shifts": "The blank only adds HfO₂ to HfO₂, which should shift nothing, yet its vacuum step lies 0.26 ± 0.05 V from that of the stack with no layer, for an unknown cause. So the zero of these shifts is unsure by about that much, and those from the blank were mostly more negative than the measured ones.", "threshold_shift_of_all_cells_V": {"mean": -0.396, "standard_error": 0.062, "cells": 128, "mean_from_the_stack_with_no_layer": -0.131}, "r2SCAN": {"vacuum_step_hafnia_less_silica_eV": -0.775, "slab_gap_eV": 4.506, "highest_filled_state_shares": {"O": 0.95, "Si": 0.0, "Hf": 0.04, "Dy": 0.0, "Sm": 0.0}, "lowest_empty_state_shares": {"O": 0.41, "Si": 0.0, "Hf": 0.58, "Dy": 0.01, "Sm": 0.0}, "threshold_shift_V": -0.726, "largest_force_left_eV_per_angstrom": 0.208, "dopants": {"Dy": {"effective_coordination_number": 5.31, "oxygen_bond_angstrom": 2.289, "share_of_its_oxygens_on_Si": 0.44, "share_of_its_oxygens_on_Hf": 0.52}, "Sm": {"effective_coordination_number": 6.68, "oxygen_bond_angstrom": 2.4, "share_of_its_oxygens_on_Si": 0.36, "share_of_its_oxygens_on_Hf": 0.55}}, "Si_O_Si_bridges": 43, "oxygens_on_one_Si": 11, "O_O_bonds": 0}, "structure_from_the_learned_potentials": {"cell_angstrom": [10.5, 10.5, 29.0], "elements": "O Si O O O O Si O O O Si O O O Si O O Si O Si O Si O O O Si O Si Si O Si Si O O O O Si O O O O O Si O O O O O Si Si Si Si O O O O O O O O Si O O Si Si Si O O Si O Si O O Hf O Hf Hf Hf Hf O Hf O Hf Hf O O Hf O Hf O Hf O Hf O O Hf O O O Hf O Hf O O O O O O O O O O Hf O O O O O O O O O O O Hf Hf Hf O Hf O O Hf O O O O Hf O Hf O Hf O O O Dy O Dy O O O O O O O Dy Dy Sm O O Sm O O Dy Dy", "tags": "01010000100110100100010101110100001000111101111011010101101111101001001111221122122112121211222211111221222112212122211112221221111212111222212111111111111111111111", "positions_angstrom": [[2.121, 7.28, 5.259], [6.192, 8.741, 10.024], [10.264, 1.556, 7.994], [4.3, 10.326, 15.76], [2.691, 8.242, 7.748], [8.355, 8.876, 6.814], [4.831, 10.38, 6.143], [0.05, 10.174, 6.033], [8.117, 3.022, 11.86], [6.27, 8.581, 8.381], [0.687, 0.964, 6.77], [2.143, 0.737, 11.868], [1.555, 2.428, 9.783], [10.127, 7.461, 5.63], [3.25, 10.039, 14.509], [0.096, 8.623, 8.046], [5.405, 4.219, 6.409], [5.465, 5.723, 10.252], [1.073, 3.748, 7.599], [0.381, 2.865, 8.753], [3.674, 9.359, 5.564], [9.56, 3.503, 11.308], [3.021, 3.514, 5.736], [7.686, 9.168, 10.604], [0.8, 4.905, 5.275], [4.0, 4.105, 12.373], [9.924, 6.085, 14.188], [7.137, 1.571, 15.793], [0.868, 6.426, 5.843], [4.204, 5.267, 11.199], [1.425, 3.586, 6.024], [3.498, 0.993, 8.365], [4.831, 1.484, 5.669], [4.603, 10.494, 7.735], [6.748, 4.907, 10.818], [6.742, 6.724, 6.652], [9.913, 8.779, 6.584], [4.023, 2.496, 7.967], [3.515, 0.639, 9.927], [0.916, 7.174, 12.484], [8.695, 10.093, 12.843], [9.876, 5.026, 11.766], [6.857, 8.356, 6.896], [2.701, 8.858, 11.318], [4.08, 10.3, 13.055], [9.715, 3.504, 9.686], [5.738, 7.288, 10.548], [1.055, 6.288, 7.461], [1.264, 8.179, 11.204], [9.918, 6.376, 12.626], [1.317, 7.613, 8.351], [8.941, 9.019, 11.652], [0.813, 2.128, 5.62], [10.472, 9.179, 11.085], [2.126, 0.716, 7.513], [3.81, 4.527, 13.925], [2.655, 3.311, 11.972], [6.137, 9.443, 5.9], [6.981, 4.74, 13.574], [1.331, 7.229, 9.902], [3.512, 10.292, 11.374], [0.149, 2.455, 11.968], [3.126, 8.41, 14.697], [5.452, 5.758, 7.022], [6.812, 3.982, 12.179], [3.242, 7.932, 6.231], [4.287, 6.706, 6.415], [5.236, 9.744, 10.962], [4.372, 2.923, 6.424], [5.309, 5.519, 8.629], [1.681, 2.186, 11.385], [8.826, 7.461, 12.15], [4.462, 9.756, 20.049], [7.759, 5.854, 18.322], [2.604, 3.412, 21.72], [4.354, 4.826, 22.206], [4.27, 5.862, 18.353], [9.55, 3.191, 19.569], [4.353, 10.073, 22.219], [6.108, 5.938, 21.926], [6.091, 8.484, 19.605], [9.602, 3.408, 21.724], [0.853, 4.823, 22.206], [2.704, 8.574, 19.566], [4.364, 2.094, 19.183], [2.603, 0.686, 21.923], [9.621, 8.376, 19.634], [4.352, 8.699, 23.691], [0.841, 0.597, 18.5], [7.85, 3.45, 23.678], [4.072, 1.187, 17.316], [2.577, 4.565, 18.073], [9.604, 2.157, 23.308], [2.603, 8.66, 21.736], [4.35, 3.454, 23.677], [0.855, 10.071, 22.219], [0.95, 5.528, 16.236], [7.864, 9.857, 20.064], [10.307, 8.914, 15.192], [0.858, 5.913, 18.323], [1.904, 0.373, 14.692], [7.856, 4.824, 22.209], [0.853, 6.258, 23.737], [0.901, 2.035, 19.924], [4.354, 1.015, 23.736], [6.101, 3.413, 21.722], [6.101, 8.661, 21.736], [0.813, 4.57, 19.973], [9.654, 1.746, 18.121], [0.854, 1.014, 23.738], [0.856, 3.452, 23.676], [9.681, 9.724, 18.079], [2.604, 7.405, 23.315], [4.299, 4.517, 20.069], [7.859, 6.257, 23.739], [9.603, 0.68, 21.928], [6.106, 0.686, 21.925], [4.305, 7.272, 19.847], [0.861, 9.835, 20.092], [7.58, 3.122, 15.838], [9.592, 7.101, 17.941], [9.605, 5.936, 21.921], [9.602, 8.657, 21.734], [4.354, 6.259, 23.735], [6.038, 3.233, 19.624], [7.852, 10.071, 22.221], [6.104, 2.162, 23.306], [4.205, 2.758, 16.138], [2.567, 3.199, 19.567], [7.847, 4.534, 20.042], [5.967, 7.061, 18.07], [2.604, 2.162, 23.305], [7.666, 2.04, 19.603], [2.602, 5.938, 21.921], [9.526, 4.534, 18.017], [0.243, 2.763, 15.19], [7.97, 0.469, 18.306], [7.854, 1.012, 23.741], [9.605, 7.404, 23.315], [0.854, 8.699, 23.691], [6.106, 7.407, 23.317], [0.874, 7.338, 19.802], [7.849, 8.698, 23.692], [7.851, 7.29, 19.804], [6.407, 10.065, 13.208], [2.157, 2.046, 17.65], [2.19, 3.609, 15.859], [6.641, 8.593, 14.793], [6.769, 9.329, 17.76], [2.624, 10.067, 18.098], [6.288, 1.357, 17.233], [8.394, 0.5, 16.006], [6.422, 1.268, 14.406], [2.588, 7.18, 17.962], [10.27, 0.64, 14.478], [5.058, 8.135, 16.127], [5.683, 4.431, 15.362], [4.451, 5.997, 16.279], [5.369, 3.177, 12.216], [9.328, 4.472, 15.644], [7.789, 6.067, 16.3], [6.051, 4.499, 18.076], [1.221, 7.335, 14.954], [8.452, 8.396, 16.169]]}, "structure_after_r2SCAN": {"cell_angstrom": [10.5, 10.5, 29.0], "elements": "O Si O O O O Si O O O Si O O O Si O O Si O Si O Si O O O Si O Si Si O Si Si O O O O Si O O O O O Si O O O O O Si Si Si Si O O O O O O O O Si O O Si Si Si O O Si O Si O O Hf O Hf Hf Hf Hf O Hf O Hf Hf O O Hf O Hf O Hf O Hf O O Hf O O O Hf O Hf O O O O O O O O O O Hf O O O O O O O O O O O Hf Hf Hf O Hf O O Hf O O O O Hf O Hf O Hf O O O Dy O Dy O O O O O O O Dy Dy Sm O O Sm O O Dy Dy", "tags": "01010000100110100100010101110100001000111101111011010101101111101001001111221122122112121211222211111221222112212122211112221221111212111222212111111111111111111111", "positions_angstrom": [[2.121, 7.28, 5.259], [6.285, 8.725, 9.988], [10.264, 1.556, 7.994], [4.636, 10.281, 15.481], [2.691, 8.242, 7.748], [8.355, 8.876, 6.814], [4.831, 10.38, 6.143], [0.05, 10.174, 6.033], [8.274, 3.03, 11.789], [6.27, 8.581, 8.381], [0.687, 0.964, 6.77], [2.085, 0.573, 11.804], [1.566, 2.302, 9.69], [10.127, 7.461, 5.63], [3.501, 10.161, 14.298], [0.096, 8.623, 8.046], [5.405, 4.219, 6.409], [5.568, 5.731, 10.213], [1.073, 3.748, 7.599], [0.381, 2.865, 8.753], [3.674, 9.359, 5.564], [9.748, 3.561, 11.384], [3.021, 3.514, 5.736], [7.78, 9.259, 10.498], [0.8, 4.905, 5.275], [4.062, 4.096, 12.232], [9.802, 6.723, 14.183], [7.228, 1.584, 15.369], [0.868, 6.426, 5.843], [4.283, 5.274, 11.106], [1.425, 3.586, 6.024], [3.498, 0.993, 8.365], [4.831, 1.484, 5.669], [4.603, 10.494, 7.735], [6.855, 4.857, 10.671], [6.742, 6.724, 6.652], [9.913, 8.779, 6.584], [4.023, 2.496, 7.967], [3.584, 0.731, 9.941], [1.07, 7.221, 12.437], [8.948, 10.093, 12.632], [10.056, 4.986, 12.145], [6.857, 8.356, 6.896], [2.881, 8.795, 11.17], [4.258, 10.47, 12.831], [9.887, 3.669, 9.759], [5.932, 7.264, 10.562], [1.055, 6.288, 7.461], [1.418, 8.162, 11.132], [10.039, 6.555, 12.622], [1.317, 7.613, 8.351], [9.133, 9.044, 11.422], [0.813, 2.128, 5.62], [10.676, 9.21, 10.9], [2.126, 0.716, 7.513], [3.625, 4.544, 13.705], [2.952, 3.063, 11.696], [6.137, 9.443, 5.9], [7.367, 4.897, 13.387], [1.394, 7.154, 9.872], [3.601, 10.263, 11.288], [0.32, 2.447, 11.93], [3.312, 8.549, 14.34], [5.452, 5.758, 7.022], [7.013, 4.056, 12.085], [3.242, 7.932, 6.231], [4.287, 6.706, 6.415], [5.316, 9.742, 10.813], [4.372, 2.923, 6.424], [5.309, 5.519, 8.629], [1.794, 2.054, 11.267], [9.025, 7.441, 11.744], [4.479, 9.772, 19.473], [7.749, 5.902, 17.837], [2.599, 3.423, 21.182], [4.35, 4.837, 21.667], [4.23, 5.889, 17.844], [9.536, 3.183, 19.055], [4.349, 10.085, 21.681], [6.104, 5.949, 21.387], [6.101, 8.523, 19.097], [9.598, 3.42, 21.186], [0.849, 4.835, 21.667], [2.641, 8.592, 19.002], [4.383, 2.093, 18.736], [2.599, 0.697, 21.385], [9.64, 8.374, 19.106], [4.348, 8.711, 23.153], [0.841, 0.627, 17.974], [7.845, 3.462, 23.14], [4.092, 1.176, 16.905], [2.579, 4.597, 17.597], [9.6, 2.169, 22.769], [2.599, 8.671, 21.197], [4.346, 3.465, 23.138], [0.85, 10.083, 21.681], [0.994, 5.434, 15.752], [7.842, 9.864, 19.545], [10.747, 9.186, 14.99], [0.805, 5.852, 17.825], [2.306, 0.684, 14.621], [7.851, 4.835, 21.671], [0.849, 6.269, 23.198], [0.889, 2.028, 19.435], [4.35, 1.026, 23.198], [6.096, 3.425, 21.183], [6.097, 8.673, 21.198], [0.805, 4.551, 19.461], [9.66, 1.757, 17.614], [0.85, 1.025, 23.199], [0.852, 3.464, 23.138], [9.704, 9.723, 17.576], [2.6, 7.416, 22.777], [4.318, 4.531, 19.547], [7.855, 6.269, 23.201], [9.599, 0.692, 21.39], [6.102, 0.698, 21.387], [4.165, 7.294, 19.289], [0.857, 9.83, 19.555], [7.668, 3.12, 15.521], [9.611, 7.113, 17.375], [9.601, 5.947, 21.383], [9.598, 8.669, 21.196], [4.349, 6.27, 23.197], [6.059, 3.238, 19.095], [7.848, 10.083, 21.683], [6.1, 2.173, 22.768], [4.275, 2.76, 15.786], [2.568, 3.196, 19.061], [7.817, 4.544, 19.514], [5.958, 7.04, 17.711], [2.6, 2.174, 22.767], [7.688, 2.047, 19.109], [2.598, 5.95, 21.382], [9.512, 4.567, 17.529], [0.289, 2.768, 14.76], [8.001, 0.459, 17.799], [7.85, 1.024, 23.203], [9.601, 7.416, 22.777], [0.85, 8.711, 23.153], [6.101, 7.418, 22.778], [0.864, 7.305, 19.292], [7.845, 8.709, 23.154], [7.895, 7.306, 19.315], [6.634, 10.168, 12.829], [2.183, 2.08, 17.233], [2.237, 3.572, 15.39], [6.908, 8.633, 14.247], [6.876, 9.246, 17.221], [2.608, 10.084, 17.568], [6.358, 1.35, 16.804], [8.456, 0.489, 15.53], [6.498, 1.394, 13.972], [2.413, 7.255, 17.303], [10.603, 0.707, 14.087], [5.447, 8.133, 15.698], [5.752, 4.457, 15.069], [4.44, 6.14, 15.831], [5.542, 3.359, 12.331], [9.335, 4.557, 15.082], [7.6, 6.154, 15.856], [6.017, 4.513, 17.54], [1.576, 7.49, 15.033], [8.759, 8.431, 15.57]]}, "notes_on_the_results": {"known_limit": "Where our DFT code holds a lanthanide's 4f shell in the core, it uses pslibrary's PAW files with an added f projector. That projector was set by agreement with VASP, so a repeat in VASP isn't wholly independent. "}, "run_times": ["melt and quench of 2 cells with the learned potential PET-MAD, 64 runs (164 atoms): 2,102 to 5,793 s each on 4 vCPUs (AMD EPYC, Intel Xeon).", "r²SCAN relaxation in our DFT code, 128 runs (164 atoms): 162 to 1,256 s each on 16 vCPUs (AMD EPYC, Intel Xeon).", "HSE06 single point in our DFT code, 4 runs (164 atoms): 432 to 1,277 s each on 16 vCPUs (AMD EPYC, Intel Xeon)."]}